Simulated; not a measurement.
{"material": "amorphous Sb₃₃Ge₃₁Se₃₆", "family": "infrared chalcogenide glasses", "design": {"base": "Ge", "second": "Se", "second_percent": 36, "third": "Sb", "third_percent": 33, "fourth": null, "fourth_percent": 0}, "nominal_atomic_percent": {"Ge": 31.0, "Sb": 33.0, "Se": 36.0}, "method": "A learned potential (a NEP) cooled 6 melts of about 100 atoms (starting temperature 1200 K) at 0.7 K/ps, under 0.3 GPa, and another, PET-MAD, annealed them. r²SCAN+rVV10 then relaxed each glass's atoms and volume at 0 K. The melts were cooled under a load, which was chosen to bring six trial glasses near their measured densities. So fast a quench leaves more disorder than a real glass has, and the composition may really crystallise or unmix. The cells were relaxed in r²SCAN+rVV10 at one k-point, without spin, first by VASP and then more tightly by our DFT code, which moved a cell's atoms by up to 0.08 Å. The density, the neighbours, the spectrum and HSE06's levels are our DFT code's, of the cells as it left them. The moduli, the formation energy and any dielectric constant are VASP's, of the cells as VASP had left them. A cell counts as relaxed if no force is over 0.15 eV/Å. A learned potential proposes how the ions follow a strain or a field, and directions in which it slides are pinned. That can leave one cell's modulus a fifth too high. The moduli are Voigt's averages, an upper bound. Neighbours are counted within 0.4 Å of the sum of their covalent radii but not across four-membered rings, and their means are over the atoms. The mean bond length averages each kind of bond's median. The formation energy is from the elements' crystals and molecules, whose runs had their own cutoff and k-meshes, with no correction. The electrons' responses are plain r²SCAN's. The spectrum is our DFT code's, of independent electrons on a 2×2×2 mesh, with the empty bands raised by HSE06's shift. Tauc's line is fitted where α is 100,000 to 400,000 per cm. The index is at 1550 nm, from that spectrum alone. The index leaves out the defects' absorption, below the Tauc gap or under 0.25 eV in r²SCAN. A nearly gapless cell's index can be a fifth from the others'. The gap between a cell's HSE06 levels is left out where its gap at Γ in r²SCAN+rVV10 is under 0.25 eV, as such a cell may have a lower state with spin. In plain r²SCAN the mean gap of the cells whose HSE06 gaps are given is 0.43 eV at Γ, but 0.19 eV on the spectrum's mesh, so a gap at Γ can overstate a cell's band gap.", "check_against_measurements": {"summary": "Against measurements on chalcogenide films and glasses, this method's mean error, and its root-mean-square error in a change, were: density 3% low and 4% (32 cases, and 1 with no value); Young's modulus 14% low and 20% (32 cases); index 7% high and 11% (18 cases); dielectric constant κ 4% high and 24% (8 cases, and 2 with no value); Tauc gap 22% low and 29% (27 cases). Over amorphous materials of all sorts, they were 1% high and 2% for 50 bond lengths, and 1% high and 13% for 53 coordination numbers. Between like materials the Tauc gap did no better than predicting no change. There were too few cases to judge dielectric constant κ. No formation energy or thermal conductivity was compared. The check didn't have our DFT code's relaxation, spectra and levels, so the errors with those are untested.", "properties": {"density": {"bar": "met", "least_change_taken_as_resolved": "10%"}, "Young's modulus": {"bar": "missed, with an error in a change of 20%, against a bar of 13% and 44% for predicting no change", "least_change_taken_as_resolved": "22%"}, "refractive index": {"bar": "missed, with an error in a change of 11%, against a bar of 3.5% and 22% for predicting no change", "least_change_taken_as_resolved": "13%"}, "mean bond length": {"bar": "missed, with an error in a change of 2.7% among films, against a bar of 2% and 22% for predicting no change", "least_change_taken_as_resolved": "4%"}, "mean coordination number": {"bar": "missed, with an error in a change of 13% (15% among films), against a bar of 10% and 69% for predicting no change", "least_change_taken_as_resolved": "17%"}}, "failed": {"Tauc gap, between like materials": "an error in a change of 29%, against a bar of 9% and 24% for predicting no change"}}, "density_g_per_cm3": {"mean": 5.316, "standard_error": 0.028, "cells": 6}, "youngs_modulus_gpa": null, "refractive_index": {"mean": 4.43, "standard_error": 0.114, "cells": 6}, "tauc_gap_ev": {"mean": 0.497, "standard_error": 0.076, "cells": 6}, "mean_coordination": {"mean": 2.97, "standard_error": 0.014, "cells": 6}, "mean_bond_length_angstrom": {"mean": 2.609, "standard_error": 0.003, "cells": 6}, "formation_energy_ev_per_atom": {"mean": -0.039, "standard_error": 0.003, "cells": 6}, "reuss_lower_bound_on_youngs_modulus_gpa": null, "neighbours": {"Ge": {"Ge": {"number": 0.935, "median_distance_angstrom": 2.505}, "Sb": {"number": 1.032, "median_distance_angstrom": 2.701}, "Se": {"number": 1.763, "median_distance_angstrom": 2.435}}, "Sb": {"Ge": {"number": 0.97, "median_distance_angstrom": 2.701}, "Sb": {"number": 1.455, "median_distance_angstrom": 2.906}, "Se": {"number": 0.707, "median_distance_angstrom": 2.649}}, "Se": {"Ge": {"number": 1.519, "median_distance_angstrom": 2.435}, "Sb": {"number": 0.648, "median_distance_angstrom": 2.649}}}, "spectrum": {"note": "Near and below the gap it includes the defect states that so fast a quench leaves. There one cell's transition can dominate, and so coarse a mesh can exaggerate it. Points that those lowest transitions dominate are left out.", "photon_energy_ev": [1.0, 1.5, 2.0, 2.5, 3.0, 3.5], "epsilon_2": [7.314, 10.272, 12.942, 14.883, 15.127, 15.151]}, "each_cells_hse06_gap_between_levels_at_gamma_ev": [0.727, 0.676, 0.584, null, 0.516, 0.736], "hse06_shift_of_the_spectrum_ev": 0.266, "each_cells_refractive_index": [4.402, 4.368, 4.957, 4.248, 4.178, 4.42], "notes_on_the_results": {"why_null": "Values of youngs_modulus_gpa and reuss_lower_bound_on_youngs_modulus_gpa that aren't known to be sound are left out.", "remarks": ["Cell 1 gave no response to a field. The electrons didn't reach self-consistency.", "Cell 2 gave no response to a field. As VASP had left it, its gap in r²SCAN is under 0.25 eV on the spectrum's finer mesh, which is too narrow for a finite field, and its response is left out.", "Cell 3 gave no response to a field. As VASP had left it, its gap in r²SCAN is under 0.25 eV, which is too narrow for a finite field.", "Cell 4 gave no response to a field. As VASP had left it, its gap in r²SCAN is under 0.25 eV, which is too narrow for a finite field.", "HSE06's highest filled and lowest empty levels at Γ may be a defect's.", "HSE06's shift is how much further apart it puts the six levels on each side of the gap, on average, than r²SCAN does.", "Tauc's line is fitted to the cells' mean r²SCAN spectrum of independent electrons, raised by HSE06's shift, where α is 100,000 to 400,000 cm⁻¹.", "The cells that have a spectrum have a mean density of 5.316 g/cm³.", "These cells' mean spectrum absorbs at the index's wavelength (α is about 60,000 cm⁻¹), so that figure is the real part."]}, "run_times": ["melt and quench on a learned NEP in LAMMPS, and an anneal on PET-MAD-S 1.6, 6 runs (97 to 103 atoms): 792 to 976 s each on 4 vCPUs (AMD EPYC, Intel Xeon).", "r²SCAN+rVV10 relaxation in our DFT code, 6 runs (97 to 103 atoms): 67 to 88 s each on 8 vCPUs (AMD EPYC).", "r²SCAN optical spectrum and HSE06 levels in our DFT code, 6 runs (97 to 103 atoms): 127 to 242 s each on 16 vCPUs (AMD EPYC)."]}